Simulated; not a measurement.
{"title": "Diffusion of Na through NbAl₃, by Al vacancies", "series": ["Guests in NbAl₃, on the Al site", "Na in intermetallic compounds, on a host atom's site"], "method": "Plane-wave PAW DFT in our DFT code, in a neutral periodic cell of the ideal crystal, of fixed size, at 0 K, with no zero-point energy or spin–orbit coupling. The learned potential PET-OMat-S 1.0 proposed starting structures, and gives none of the values. r²SCAN relaxed them with quicker settings: a 2×2×2 k-mesh, a smearing of 0.2 eV, coarser grids, larger cores for a host's late metals, and plane waves that fade out around 390 eV. r²SCAN's energies are single points at those structures, on a 6×6×5 mesh (interpolated from a coarser one) with that cutoff at 390 eV and a search for lower electronic and magnetic states, and are extrapolated from a smearing of 0.1 eV to none. PBEsol, RPBE and optB86b-vdW gave single points on the coarse mesh, with spin only where r²SCAN has moments and with those structures stretched to each one's own lattice, and take r²SCAN's correction for the mesh.", "search": "The potential found 17 forms and tried 66 paths between them. r²SCAN then made 16 relaxations, screened the saddles that could matter by single points, and made 7 climbing-image elastic bands, from bent starts. No saddle's vibrations were calculated. The search allows one vacancy, within 5.2 Å of the guest, and at most one host atom on a wrong site, so it leaves out clusters of vacancies. This is diffusion through the perfect lattice, while in a real film grain boundaries are often much faster.", "definitions": "The migration barrier is the highest saddle of the lowest path found on which the guest can travel without end, over the defect's lowest form. The pair has to travel as a whole, so the vacancy must also get round the guest, or leave it and come back. A binding energy is positive where the two attract. The activation energies are the highest saddle over the lone guest on its site, with and without the cost of making the vacancy, and hold at low temperature while few guests are paired. But where a vacancy costs less than the binding energy, most guests on these sites are paired in equilibrium, so the one with equilibrium vacancies counts from the pair, and equals the migration barrier. Clusters aren't allowed for. A guest that prefers another sort of site has to pay that difference too. A removed host atom goes to a reservoir at either of two limits. Each is where the host meets that pure element (body-centred cubic Nb; face-centred cubic Al) or, if that comes first, where the other element's vacancies cost nothing. Each method has its own limits, which are named as in r²SCAN. These are outer bounds, which ignore antisites, the host's other compounds and any that the guest would form. A relaxation volume is by how much the defect would swell the crystal at a fixed shape (which the bulk modulus also assumes), and directions are on the conventional cell's three axes.", "known_errors": "Against measurements, the main method's activation energies with equilibrium vacancies, taken at a pure element's chemical potential or midway between the two and not at these records' narrower limits, were 51% off on average (2.25 eV, and at worst 101% too high, for Mo in MoSi₂) for 10 cases in TiC, ZrC, NbC, NiAl, MoSi₂, TiSi₂, CoSi₂ and TiN, and 9 were too high. That misses our mark for the values. The other functionals erred alike. The cell's size and the search's limits explain a part. The rest, which wasn't tested, is probably that real samples are off stoichiometry, and diffuse by clusters of defects or along boundaries. So diffusion in a real film may be many decades faster. The barrier wasn't checked apart from the other terms. In tests, a final mesh 1.6 times as dense moved 9 barriers by 0.01 eV on average (0.4% of their size, and 0.03 eV at most), and 21 vacancies' formation energies by 0.03 eV on average (1.4% of their size, and 0.13 eV at most). Cells of twice the size moved 14 barriers by 0.09 eV on average (3.0% of their size, and 0.39 eV at most), and 12 vacancies' formation energies by 0.07 eV on average (2.3% of their size, and 0.29 eV at most). VASP in our DFT code's place moved 7 barriers by 0.01 eV on average (0.3% of their size, and 0.02 eV at most), and 4 vacancies' formation energies by 0.01 eV on average (0.3% of their size, and 0.02 eV at most). The search can miss a lower path or form. Of 53 routes that a test searched again, twice as hard and with other potentials, 4 ended with a saddle or a resting form over 0.1 eV lower, and 2 with one that much higher, by up to 23% of the barrier. Binding energies are less sure in proportion. The denser mesh moved 7 of them by 0.03 eV on average (9% of their size, and 0.06 eV at most), and the larger cells moved 10 by 0.04 eV (10%, and 0.14 eV at most).", "doubts": ["Some of these results are doubtful; see the notes after them."], "host": {"name": "NbAl₃", "structure": "TiAl₃ type", "space_group": "I4/mmm (139)", "r²SCAN lattice constants, Å": [3.835, 3.835, 8.579], "r²SCAN bulk modulus, GPa": 136, "supercell": "108 sites, at least 11.5 Å from their images", "formation energy, eV per atom": {"r²SCAN": -0.48, "PBEsol": -0.42, "RPBE": -0.42, "optB86b-vdW": -0.42}, "r²SCAN mean Bader charges, e": {"Nb": -0.58, "Al": 0.19}, "r²SCAN chemical potentials, in eV from the pure elements'": {"Nb-rich": {"Nb": 0.0, "Al": -0.64}, "Al-rich": {"Nb": -1.93, "Al": 0.0}}}, "values": {"migration barrier, eV": {"r²SCAN": 1.43, "PBEsol": 1.21, "RPBE": 1.21, "optB86b-vdW": 1.17}, "vacancy's formation energy, eV": {"against pure Al": {"r²SCAN": 2.42, "PBEsol": 2.29, "RPBE": 2.06, "optB86b-vdW": 2.18}, "Nb-rich": {"r²SCAN": 1.78, "PBEsol": 1.73, "RPBE": 1.5, "optB86b-vdW": 1.62}, "Al-rich": {"r²SCAN": 2.42, "PBEsol": 2.29, "RPBE": 2.06, "optB86b-vdW": 2.18}}, "activation energy with equilibrium vacancies, eV": {"Nb-rich": {"r²SCAN": 3.3, "PBEsol": 3.03, "RPBE": 2.8, "optB86b-vdW": 2.88}, "Al-rich": {"r²SCAN": 3.94, "PBEsol": 3.59, "RPBE": 3.36, "optB86b-vdW": 3.44}}, "binding energy of the lowest pair, eV": {"r²SCAN": -0.09, "PBEsol": -0.09, "RPBE": -0.09, "optB86b-vdW": -0.09}, "activation energy at a fixed concentration of vacancies, eV": {"r²SCAN": 1.52, "PBEsol": 1.3, "RPBE": 1.3, "optB86b-vdW": 1.26}, "the path's highest hop that moves the guest": {"in which": "the guest moves 1.53 Å", "its top over the lowest pair, eV": {"r²SCAN": 0.69, "PBEsol": 0.62, "RPBE": 0.62, "optB86b-vdW": 0.61}}, "directions": "That barrier is for travel within the (0 0 1) plane or any equivalent. A vacancy that goes further than 5.2 Å from the guest wasn't tried, and might open more directions at that barrier.", "migration barrier in all three dimensions (an upper bound), eV": {"r²SCAN": 1.9, "PBEsol": 1.72, "RPBE": 1.67, "optB86b-vdW": 1.63}, "agreement": "r²SCAN, PBEsol, RPBE and optB86b-vdW put the migration barrier from 1.17 to 1.43 eV, a spread of 18% of r²SCAN's value."}, "rates": {"about": "Each is log₁₀ of a rate in s⁻¹, as ν exp(−E/kT) with that functional's energy. ν is 5.1 THz, the frequency in a sine-shaped well of the limiting hop's r²SCAN height, length and mass. That leaves out the entropy and the number of equivalent hops, which can add two or more decades, and an error of 0.1 eV is 0.75 decades at 400 °C.", "one pair's passages over the highest saddle": {"100 °C": {"r²SCAN": -6.7, "PBEsol": -3.7, "RPBE": -3.7, "optB86b-vdW": -3.1}, "400 °C": {"r²SCAN": 2.0, "PBEsol": 3.6, "RPBE": 3.6, "optB86b-vdW": 4.0}, "800 °C": {"r²SCAN": 6.0, "PBEsol": 7.0, "RPBE": 7.0, "optB86b-vdW": 7.2}}}, "the lowest form, in r²SCAN": {"form": "The guest is on a site of Al, 0.03 Å from its centre. Empty site: Al (5.0 Å from the guest).", "guest's nearest atoms' distances, Å": {"Nb": [2.81, 2.82, 2.82, 2.83], "Al": [2.87, 2.87, 2.89, 2.9, 2.91, 2.91, 2.91, 2.91]}, "guest's Bader charge, e": 0.7, "guest's Bader volume, Å³": 6.9, "guest's moment, μB": 0.0, "relaxation volume, Å³": 4.9, "atoms around the guest (x y z from it, Å)": "Nb 1.99 -1.99 0.01; Nb 1.98 2.00 0.03; Nb -2.00 -1.98 0.03; Nb -2.00 2.00 0.03; Al 0.00 1.94 -2.11; Al -1.94 0.00 -2.11; Al 1.93 0.01 2.16; Al -0.01 -1.93 2.16; Al 1.93 -0.02 -2.17; Al 0.02 -1.93 -2.17; Al -0.01 1.94 2.16; Al -1.95 0.01 2.16"}, "the highest saddle, in r²SCAN": {"on a hop in which": "an atom of Al moves 2.37 Å", "that atom's nearest atoms' distances, Å": {"Al": [2.64, 2.69, 2.83, 2.96, 3.0], "Nb": [2.65, 2.66], "Na": [2.85]}, "guest's nearest atoms' distances, Å": {"Al": [2.73, 2.74, 2.82, 2.85, 2.85, 2.91, 2.92, 2.93], "Nb": [2.89, 2.97, 3.02, 3.03]}, "guest's Bader charge, e": 0.71, "guest's Bader volume, Å³": 7.0, "guest's moment, μB": 0.0, "relaxation volume, Å³": 7.2, "atoms around the guest (x y z from it, Å)": "Al -1.81 -2.04 0.01; Al 1.92 1.96 0.01; Al -1.77 -0.08 2.19; Al -1.00 2.67 0.05; Al 2.03 -2.01 0.01; Nb -1.83 -0.12 -2.24; Al 0.13 1.84 -2.25; Al 0.13 -2.00 -2.12; Al 2.02 -0.09 2.12; Nb 0.15 1.86 2.31; Nb 0.12 -2.05 2.21; Nb 2.08 -0.09 -2.20"}, "path": {"about": "Energies here are r²SCAN's with the quicker settings, over form A, which is the lowest with the final ones. These hops can be repeated without end, and each round advances the guest by 1.92 Å along [0 1 0] on average.", "forms": {"A": {"energy, eV": 0.0, "form": "The guest is on a site of Al, 0.03 Å from its centre. Empty site: Al (5.0 Å from the guest)."}, "B": {"energy, eV": 0.59, "form": "The guest is on a site of Al, 0.59 Å from its centre. Empty site: Al (2.1 Å from the guest)."}, "C": {"energy, eV": 1.08, "form": "The guest is on a site of Al, 0.01 Å from its centre. Empty site: Al (3.8 Å from the guest)."}}, "hops": [{"from": "B", "to": "C", "in which": "an atom of Al moves 2.37 Å", "top, eV": 1.41}, {"from": "C", "to": "B", "in which": "an atom of Al moves 2.37 Å", "top, eV": 1.41}, {"from": "B", "to": "B", "in which": "the guest moves 1.53 Å", "top, eV": 0.66}]}, "notes_on_the_results": {"doubts": ["A host atom's hop limits the path, and atoms can take wrong sites well under its top. Cycles with two host atoms on wrong sites weren't tried, so the barrier is an upper bound."]}, "run_times": ["r²SCAN relaxation of the perfect supercell, in our DFT code (108 atoms): 38 s on 16 vCPUs (AMD EPYC).", "r²SCAN single points at the full cutoff, on the fine mesh with a search for lower electronic states, and on the coarse mesh, in our DFT code, 7 runs (107 to 108 atoms): 25 to 48 s each on one H100.", "single points in PBEsol, RPBE, optB86b-vdW, in our DFT code, 4 runs (107 to 108 atoms): 9 to 37 s each on one H100.", "relaxations of a reference crystal or molecule in each functional, in our DFT code, 8 runs (1 to 4 atoms): 5 to 50 s each on 8 vCPUs (AMD EPYC, Intel Xeon).", "a search for forms and paths with the learned potential PET-OMat-S 1.0, which only proposes structures (107 atoms): 369 s on 8 vCPUs (Intel Xeon).", "a stretch of the search for the lowest path, which is many r²SCAN relaxations and elastic bands, in our DFT code (107 atoms): 142 s on one H100.", "a search for single sites' forms with the learned potential PET-OMat-S 1.0, which only proposes structures, 2 runs (107 to 108 atoms): 54 to 276 s each on 4 vCPUs (AMD EPYC, Intel Xeon).", "r²SCAN relaxations of one site, in our DFT code, 2 runs (107 to 108 atoms): 86 to 128 s each on 8 vCPUs (AMD EPYC, AMD EPYC 9755)."]}